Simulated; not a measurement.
{"formula": "C16H20Cl2FeMnN6O2", "space_group": "P-1", "property": "magnetic ordering temperature, exchange couplings and magnons", "method": {"name": "r²SCAN+rVV10 fit to collinear orders' energies, with a classical Monte Carlo", "program": "The DFT code and UppASD 6.0.2", "known_error": "On insulators in our tests, it came within a quarter of the measured ordering temperature for 8 of 17, and was mostly too high."}, "notes": ["These values belong to the calculated collinear order, which may well not be the real one, and another order would have others.", "The couplings are from the energies of collinear orders, with the relaxed crystal held. 14 runs were made, in cells of up to 96 atoms. The k-meshes have 12 to 16 points.", "The model leaves out anisotropy, which can hold a collinear order against a small gain.", "The Curie–Weiss temperature is much rougher than an ordering temperature, and can have the wrong sign where couplings compete.", "A coupling's neighbours are the number of such pairs that an atom of its first site has, on average.", "With the same couplings, quantum spins S would have mean-field and Curie–Weiss temperatures (S + 1)/S times as large as these classical ones.", "For Cr, Mn, Fe and Ni, r²SCAN's couplings are about 1.2 to 2.2 times too strong (judging by Alaei et al., arXiv:2504.15764). Classical spins order too low, which partly hides that in the temperature.", "The remaining notes are on the crystal's structure and ground state.", "Without a U, the gap in r²SCAN+rVV10 of a compound with moments on an open d shell can be several times too narrow.", "r²SCAN+rVV10 can choose the wrong magnetic order, or give one to a crystal that really has none."], "caution": "Some of these results are doubtful; see the notes after them.", "structure": {"cell": {"a": 5.793, "b": 6.982, "c": 12.224, "alpha": 98.88, "beta": 101.3, "gamma": 103.2}, "sites": [["Mn", "1a", 0, 0, 0], ["Fe", "1f", 0.5, 0, 0.5], ["C", "2i", 0.023, 0.3718, 0.8701], ["C", "2i", 0.2726, 0.1827, 0.478], ["C", "2i", 0.3069, 0.707, 0.4783], ["C", "2i", 0.3445, 0.7952, 0.1594], ["C", "2i", 0.3505, 0.133, 0.3764], ["C", "2i", 0.389, 0.8001, 0.5966], ["C", "2i", 0.4748, 0.3642, 0.6871], ["C", "2i", 0.4837, 0.2808, 0.5682], ["O", "2i", 0.1202, 0.8695, 0.8493], ["N", "2i", 0.0966, 0.5529, 0.2088], ["N", "2i", 0.1226, 0.7792, 0.0971], ["N", "2i", 0.331, 0.6622, 0.2264], ["H", "2i", 0.0127, 0.7343, 0.8148], ["H", "2i", 0.0862, 0.1488, 0.4864], ["H", "2i", 0.1198, 0.6409, 0.4307], ["H", "2i", 0.2173, 0.429, 0.9064], ["H", "2i", 0.2318, 0.0574, 0.294], ["H", "2i", 0.2773, 0.8411, 0.8787], ["H", "2i", 0.2743, 0.8177, 0.6555], ["H", "2i", 0.3026, 0.2895, 0.7044], ["H", "2i", 0.5127, 0.8988, 0.1581], ["H", "2i", 0.5107, 0.4747, 0.2999], ["Cl", "2i", 0.4061, 0.2456, 0.076]], "relaxed_in": "r²SCAN+rVV10", "starting_structure": "a measured one from the Crystallography Open Database"}, "values": {"curie_temperature_K": null, "mean_field_temperature_K": null, "curie_weiss_temperature_K": -1.9, "model_keeps_the_order": false, "magnon_bandwidth_meV": null, "mean_spins_with_what_they_induce_μB": {"Mn": 5.0}, "chief_couplings": [{"pair": "Mn–Mn", "distance_Å": 5.79, "neighbours": 2, "J_meV": -0.23}, {"pair": "Mn–Mn", "distance_Å": 6.98, "neighbours": 2, "J_meV": -0.01}, {"pair": "Mn–Mn", "distance_Å": 7.99, "neighbours": 2, "J_meV": -0.01}]}, "ground_state": {"method": "r²SCAN+rVV10", "program": "dft", "energy_above_hull_meV_per_atom": 219, "magnetic_order": "ferromagnetic", "kind_of_order_is_decided_in_this_method": false}, "notes_on_the_results": {"notes": ["They are fitted to E = −Σ J e·e over pairs of unit vectors, so a positive J favours parallel spins. There are 4 couplings, out to 12.2 Å, which take in those of longer bonds. Of the couplings, 1 is too small to tell from none, and taken as none. The fit misses the energies by 0.00 meV per spin, where those energies span 0.48 meV per spin. One of the orders lies 0.48 meV per spin below the calculated order.", "All of one atom's couplings add up to: Mn −0.50 meV.", "Cooled in UppASD, the model ends in a spiral or canted state, 0.48 meV per spin below this order. In that state the Mn–Mn pairs at 5.79 Å that are parallel in this order have a mean cosine of −1.00, and the Mn–Mn pairs at 6.98 Å that are parallel in this order have a mean cosine of −0.99.", "In a classical Monte Carlo (UppASD) the cooled state orders at 0.06 K, against 1.7 K in mean field. Since that state isn't the collinear order that was calculated, neither of its temperatures is given as a value. In two directions or three the order has next to no stiffness against a slow twist, since its couplings are weak there, or cancel. The Monte Carlo's figure then rests on what little holds the order together, and on the shape of the sample that was simulated, so it isn't given as a value. Whether and where the real crystal orders would also depend on quantum fluctuations and on the anisotropy, which is left out.", "The remaining notes are on the crystal's structure and ground state.", "Its volume ends 6% smaller than in the measured structure from which it began. The calculation leaves out thermal and zero-point expansion.", "The magnetic order is undecided, since the lowest states are too close to rank with confidence."]}, "run_times": {"this_property": ["r²SCAN+rVV10 single point, 14 runs (96 atoms, spin-polarised): from 19 s (12 k-points) to 43 s (16 k-points) on 16 vCPUs (AMD EPYC), summing to 6.7 min.", "UppASD, classical Heisenberg Monte Carlo temperature scan with the model's ground state (1 spin and 3 couplings per cell, supercells of some thousands of spins): 29 s on 16 vCPUs (AMD EPYC).", "Together these used 1.9 vCPU-hours."]}}